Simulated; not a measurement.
{"formula": "ZnGaSn", "space_group": "F-43m", "property": "relaxed structure and formation energy", "method": {"name": "r²SCAN", "program": "dft", "known_error": "On alloys and other crystals with few anions or none in our tests, it missed measured formation enthalpies by 0.05 eV per atom and volumes by 1.5% on average. Its competing phases and elements may have used any of our builds. Put on one zero, their energies agreed within 0.13 meV per atom in nine of ten, but about one magnetic run in fifty ended in another state."}, "notes": ["A learned potential took the relaxation's first steps, and DFT finished it. No distortion of lower symmetry was looked for, except any that an order of spins or orbitals brings, so the crystal may be unstable against one.", "The values with spin–orbit coupling rest on a further run, with no atom moved. All the others leave it out.", "The hull is built from a list of measured and predicted phases of these elements, in the same method. Most of those were relaxed by a learned potential and then loosely by DFT, which in a few left the potential's cell as it was.", "The states at the Fermi level are averaged over about 0.1 eV.", "The formation energy is relative to hcp Zn, α-Ga and grey Sn.", "Our list of phases has no other structure of this formula, so none was compared.", "r²SCAN puts grey tin, the reference for Sn, about 0.1 eV per atom too far below white tin, the metal (against the real difference in Mehl et al., arXiv:2010.07168). So a metal's formation energy can be about 0.1 eV too high for each Sn atom, as our fit to measured intermetallics also finds, with a wide scatter. That changes its energy above the hull only where elemental Sn is a competing phase."], "structure": {"cell": {"a": 6.36}, "sites": [["Zn", "4a", 0, 0, 0], ["Ga", "4c", 0.25, 0.25, 0.25], ["Sn", "4d", 0.75, 0.75, 0.75]], "relaxed_in": "r²SCAN", "before_relaxation": {"source": "a calculated one from the Alexandria database", "space_group": "F-43m", "cell": {"a": 6.456}, "sites": [["Zn", "4a", 0, 0, 0], ["Ga", "4c", 0.25, 0.25, 0.25], ["Sn", "4d", 0.75, 0.75, 0.75]]}}, "values": {"formation_energy_eV_per_atom": 0.118, "energy_above_hull_meV_per_atom": 118, "cohesive_energy_eV_per_atom": 2.41, "band_gap_eV": 0.0, "states_at_fermi_level_per_eV_per_atom": 0.36, "unenhanced_sommerfeld_coefficient_mJ_per_K2_per_mol_of_atoms": 0.86, "density_g_per_cm3": 6.55, "volume_Å3_per_atom": 21.44, "magnetic_order": "none", "formation_energy_with_spin_orbit_eV_per_atom": 0.12, "band_gap_with_spin_orbit_eV": 0.0, "states_at_fermi_level_with_spin_orbit_per_eV_per_atom": 0.36, "dimensions_of_bonding": 3, "is_polar": false, "nearest_neighbours_Å": {"Zn–Ga": 2.75, "Zn–Sn": 2.75}, "neighbours": {"Zn": "4 Ga at 2.75 Å and 4 Sn at 2.75 Å", "Ga": "4 Zn at 2.75 Å and 6 Sn at 3.18 Å", "Sn": "4 Zn at 2.75 Å and 6 Ga at 3.18 Å"}, "lowest_mixture_of_other_formulas": [{"formula": "Ga", "share_of_atoms": 0.333}, {"formula": "Sn", "share_of_atoms": 0.333}, {"formula": "Zn", "share_of_atoms": 0.333}], "energy_above_that_mixture_meV_per_atom": 118}, "notes_on_the_results": {"notes": ["No lower state came from starting with parallel or opposed spins."]}, "run_times": {"relaxation_and_ground_state": ["The learned potential PET-MAD, first guess at the structure, which DFT may not use (3 atoms): 18 s on 4 vCPUs (AMD EPYC).", "r²SCAN single point, 7 runs: from 5 s (3 atoms, 8×8×8 k-mesh, light settings) to 13 s (6 atoms, 256 k-points, spin-polarised, light settings) on 4 vCPUs, summing to 57 s.", "r²SCAN relaxation, 2 runs (3 atoms, 4 steps): 7 s (8×8×8 k-mesh) and 15 s (15×15×15 k-mesh) on 4 vCPUs (AMD EPYC).", "r²SCAN single point with band energies (3 atoms, 9×9×9 k-mesh, bands at 132 k-points): 9 s on 4 vCPUs (AMD EPYC).", "r²SCAN single point with density of states (3 atoms, 13×13×13 k-mesh): 11 s on 4 vCPUs (AMD EPYC).", "r²SCAN+SOC single point with density of states (3 atoms, 13×13×13 k-mesh): 8 s on 16 vCPUs (AMD EPYC).", "Together these used 9.9 vCPU-minutes."]}}